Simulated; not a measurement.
{"formula": "TiPN3", "space_group": "C2/c", "property": "orbital make-up of the electronic states", "method": {"name": "r²SCAN, with Löwdin's projections of the states", "program": "our DFT code", "known_error": "In our tests on 61 crystals, our DFT code and VASP agreed within 0.05 eV on a centre and 1 point on a share nine times in ten, but another choice of orbitals often changes a share by 10 to 60% of itself, and typically moves a centre by 0.1 eV, or by 0.3 for an early metal's d and 0.7 for a metal's p."}, "notes": ["Our DFT code projects the states on free atoms' orbitals, made orthogonal by Löwdin's method, and our own script averages over energy, so counts and shares are approximate.", "A shell's centre is the mean energy of the middle 80% of its filled states, over all its element's atoms, and its marks are the means around their 10% and 90% points. Its count includes its share of the bonds, so a formally empty shell has one too.", "What a shell has below the lowest energy that is counted, as in the 2s bands of N, O and F, is left out, so its count can be short.", "Energies are from the valence-band top, and states are counted down to −12 eV. A shell may have gaps between its marks, so its centre is a mean and needn't be a level. Weight in a distant band can pull a mark far out, and the centre too.", "The shares of the highest filled and the lowest empty state are means over any states that are degenerate with them. Those within 0.3 eV can differ, since a flatter band nearby can outweigh that state.", "The rest of the states lies in shells that aren't named, such as most elements' outer s, or in no orbital, as between the atoms. Most metals' empty p shells aren't projected on, so their neighbours' counts and shares take in part of that weight."], "caution": "The crystal's structure or ground state is in some doubt; see the notes after the results.", "structure": {"cell": {"a": 9.349, "b": 8.65, "c": 4.965, "beta": 101.72}, "sites": [["Ti", "4e", 0, 0.104, 0.25], ["Ti", "4e", 0, 0.7156, 0.25], ["P", "8f", 0.2004, 0.413, 0.2936], ["N", "8f", 0.12, 0.0953, 0.6386], ["N", "8f", 0.1197, 0.2656, 0.1309], ["N", "8f", 0.1455, 0.4355, 0.5913]], "relaxed_in": "r²SCAN", "starting_structure": "a calculated one from the Materials Project"}, "values": {"filled_shells": {"Ti 3d": {"electrons_per_atom": 2.1, "centre_eV": -3.75, "lower_mark_eV": -6.8, "upper_mark_eV": -1.3}, "P 3p": {"electrons_per_atom": 1.3, "centre_eV": -6.54, "lower_mark_eV": -9.4, "upper_mark_eV": -3.3}, "N 2p": {"electrons_per_atom": 4.3, "centre_eV": -3.71, "lower_mark_eV": -7.6, "upper_mark_eV": -0.9}}, "shares_within_0.3_eV_of_the_valence_band_top_percent": {"N 2p": 90, "Ti 3d": 6, "P 3p": 1, "the rest": 3}, "shares_within_0.3_eV_of_the_conduction_band_bottom_percent": {"Ti 3d": 82, "N 2p": 9, "P 3p": 3, "the rest": 7}, "shares_of_the_highest_filled_state_percent": {"N 2p": 92, "Ti 3d": 3, "P 3p": 2, "the rest": 3}, "shares_of_the_lowest_empty_state_percent": {"Ti 3d": 80, "N 2p": 11, "P 3p": 1, "the rest": 8}}, "ground_state": {"method": "r²SCAN", "program": "our DFT code", "energy_above_hull_meV_per_atom": 76, "magnetic_order": "none"}, "notes_on_the_results": {"notes": ["The remaining notes are on the crystal's structure and ground state.", "Started from a learned potential's guess instead, DFT relaxes the crystal into another form, with space group C2/c and 10.47 Å³ per atom, which is 76 meV per atom lower.", "The crystal lies 76 meV per atom above another structure of this formula, one from our own calculations in space group C2/c too but with its atoms arranged differently.", "At its size, the gap in r²SCAN is typically 20 to 40% too narrow, by our tests, and can be under half the real one."]}, "run_times": {"this_property": ["Our DFT code, r²SCAN single point with density of states (20 atoms, 150 k-points, 972-point k-mesh for the density of states): 31 s on 16 vCPUs (AMD EPYC)."]}}